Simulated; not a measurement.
{"formula": "NaLaS2", "space_group": "R-3m", "property": "effective masses", "method": {"name": "r²SCAN+rVV10 without spin–orbit coupling or phonons, as the bare bands' conductivity masses, averaged over each edge's carriers at 300 K", "program": "The DFT code and BoltzTraP2 26.3.1", "known_error": "In our tests against HSE06 with spin–orbit coupling, r²SCAN's mean masses were 8% off for the electrons of 12 semiconductors and 13% off for the holes of nine, which were mostly too light."}, "notes": ["A carrier's mass is the harmonic mean over directions.", "The distance to the next band is the least at one k-point, among the states within 0.1 eV of the edge.", "Coordinates of k are in the reciprocal axes of the conventional cell.", "The remaining notes are on the crystal's structure and ground state.", "The gap in r²SCAN+rVV10 is typically 20 to 30% too narrow, by our tests."], "structure": {"cell": {"a": 4.208, "c": 19.646}, "sites": [["Na", "3a", 0, 0, 0], ["La", "3b", 0, 0, 0.5], ["S", "6c", 0, 0, 0.2464]], "relaxed_in": "r²SCAN+rVV10", "starting_structure": "a calculated one from the Alexandria database"}, "values": {"electron_mass_mₑ": 0.66, "electron_masses_by_direction_mₑ": {"in the ab plane": 0.68, "along c": 0.64}, "electron_density_of_states_mass_mₑ": 1.6, "effective_density_of_conduction_states_at_300_K_per_cm3": 4.9e+19, "conduction_bottom_at": "zone-boundary point k = (0, 0.5, 1)", "distance_to_the_next_conduction_band_eV": 1.18, "hole_mass_mₑ": 1.7, "hole_masses_by_direction_mₑ": {"in the ab plane": 2.2, "along c": 1.2}, "hole_density_of_states_mass_mₑ": 5.6, "effective_density_of_valence_states_at_300_K_per_cm3": 3.4e+20, "valence_top_at": "near k = (0.08, 0.08, 0)", "distance_to_the_next_valence_band_eV": 0.02}, "ground_state": {"method": "r²SCAN+rVV10", "program": "dft", "energy_above_hull_meV_per_atom": 0, "magnetic_order": "none"}, "run_times": {"this_property": ["r²SCAN+rVV10 single point with band energies, 7 runs (4 atoms, 108 k-points): from 2 s (bands at 1 k-point) to 7 s (bands at 320 k-points) on 4 vCPUs (AMD EPYC), summing to 34 s.", "BoltzTraP2, band interpolation and Boltzmann transport (4 atoms, 4 bands, 584 irreducible k-points): 31 s on 4 vCPUs (Intel Xeon).", "Together these used 4.3 vCPU-minutes."]}}